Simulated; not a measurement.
{"formula": "VPd14Zn", "space_group": "P4/mmm", "property": "relaxed structure and formation energy", "method": {"name": "r²SCAN", "program": "dft", "known_error": "On magnetic metals in our tests, it missed measured formation enthalpies by 0.08 eV per atom and volumes by 2% on average. Its competing phases and elements may have used any of our builds. Put on one zero, their energies agreed within 0.13 meV per atom in nine of ten, but about one magnetic run in fifty ended in another state."}, "notes": ["A learned potential took the relaxation's first steps, and DFT finished it. No distortion of lower symmetry was looked for, except any that an order of spins or orbitals brings, so the crystal may be unstable against one.", "The hull is built from a list of measured and predicted phases of these elements, in the same method. Most of those were relaxed by a learned potential and then loosely by DFT, which in a few left the potential's cell as it was.", "In our tests the cohesive energies of 22 transition metals missed by 0.4 eV per atom on average, and a compound carries its elements' errors in proportion.", "The states at the Fermi level are averaged over about 0.1 eV.", "A label such as Pd1 counts that element's sites, in the structure's order.", "The formation energy is relative to bcc V, fcc Pd (ferromagnetic in r²SCAN, unlike the real metal; the moments lower that metal by about 10 meV per Pd atom) and hcp Zn.", "Our list of phases has no other structure of this formula, so none was compared.", "r²SCAN can give a metal moments that are too large, or that the real one lacks, and can choose the wrong order."], "values": {"formation_energy_eV_per_atom": -0.171, "energy_above_hull_meV_per_atom": 18, "cohesive_energy_eV_per_atom": 4.14, "band_gap_eV": 0.0, "states_at_fermi_level_per_eV_per_atom": 1.08, "unenhanced_sommerfeld_coefficient_mJ_per_K2_per_mol_of_atoms": 2.53, "density_g_per_cm3": 11.33, "volume_Å3_per_atom": 14.71, "magnetic_order": "ferromagnetic", "kind_of_order_is_decided_in_this_method": true, "net_moment_μB_per_formula_unit": 0.42, "dimensions_of_bonding": 3, "is_polar": false, "nearest_neighbours_Å": {"V–Pd": 2.7, "Pd–Pd": 2.71, "Pd–Zn": 2.72}, "neighbours": {"V": "12 Pd (8 at 2.70 and 4 at 2.76 Å) [cuboctahedron]", "Pd1, Pd2 and Pd3": "12 Pd at 2.76 to 2.80 Å [cuboctahedron]", "Pd4": "8 Pd at 2.71 Å, 2 V at 2.76 Å and 2 Zn at 2.76 Å [cuboctahedron]", "Pd5": "1 V at 2.70 Å, 10 Pd at 2.71 to 2.80 Å and 1 Zn at 2.72 Å [cuboctahedron]", "Zn": "12 Pd (8 at 2.72 and 4 at 2.76 Å) [cuboctahedron]"}, "shortest_distances_of_other_pairs_Å": {"V–Zn": 3.9}, "lowest_mixture_of_other_formulas": [{"formula": "VPd8", "space_group": "I4/mmm", "share_of_atoms": 0.562, "formation_energy_eV_per_atom": -0.173, "structure_is_by_analogy": true}, {"formula": "Pd8Zn", "space_group": "I4/mmm", "share_of_atoms": 0.375, "formation_energy_eV_per_atom": -0.166, "structure_is_from": "OQMD"}, {"formula": "Pd2Zn", "space_group": "Pnma", "share_of_atoms": 0.062, "formation_energy_eV_per_atom": -0.48, "structure_is_from": "the Materials Project"}], "energy_above_that_mixture_meV_per_atom": 18}, "structure": {"cell": {"a": 5.511, "c": 7.75}, "sites": [["V", "1a", 0, 0, 0], ["Pd", "1b", 0, 0, 0.5], ["Pd", "1d", 0.5, 0.5, 0.5], ["Pd", "2e", 0, 0.5, 0.5], ["Pd", "2f", 0, 0.5, 0], ["Pd", "8r", 0.2484, 0.2484, 0.2426], ["Zn", "1c", 0.5, 0.5, 0]], "relaxed_in": "r²SCAN", "before_relaxation": {"source": "a calculated one from the Alexandria database", "space_group": "P4/mmm", "cell": {"a": 5.59, "c": 7.732}, "sites": [["V", "1a", 0, 0, 0], ["Pd", "1b", 0, 0, 0.5], ["Pd", "1d", 0.5, 0.5, 0.5], ["Pd", "2e", 0, 0.5, 0.5], ["Pd", "2f", 0, 0.5, 0], ["Pd", "8r", 0.2475, 0.2475, 0.2417], ["Zn", "1c", 0.5, 0.5, 0]]}}, "run_times": {"relaxation_and_ground_state": ["The learned potential PET-OMat, first guess at the structure, which DFT may not use (16 atoms): 12 s on 4 vCPUs (AMD EPYC).", "r²SCAN single point, 5 runs (16 atoms): from 16 s (150 k-points, light settings) to 69 s (200 k-points, spin-polarised, light settings) on 4 vCPUs (Intel Xeon), summing to 3.5 min.", "r²SCAN single point, 11 runs (spin-polarised): from 13 s (16 atoms, 256 k-points, light settings) to 3.4 min (64 atoms, 288 k-points) on 16 vCPUs, summing to 10 min.", "r²SCAN relaxation, 2 runs (16 atoms, spin-polarised): 31 s (150 k-points, 5 steps) and 88 s (1,152 k-points, 4 steps) on 16 vCPUs.", "r²SCAN single point with band energies (16 atoms, 1,152 k-points, bands at 100 k-points, spin-polarised): 61 s on 16 vCPUs (AMD EPYC).", "Together these used 3.8 vCPU-hours."]}}